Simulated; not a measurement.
{"fragment": "BBr2", "formula": "BBr2", "face": "Mo(111)", "about": "Part of a network of reactions for the thermal atomic layer deposition of Mo on itself. The slab was cut from the crystal at rev-vdW-DF2's lattice (a = 3.149 Å), and is 9.7 Å thick, with its lowest 50% of atoms held. In rev-vdW-DF2 its surface energy is 8% above that of the lowest face that was tried, (110). In rev-vdW-DF2's tests of this slab with Cl, CO and an adatom, a finer k-mesh than the energies' moved an energy of adsorption by up to 0.03 eV (1.5%), a wider cell (where the site was the same) by 0.010 eV (0.6%), and more held layers by 0.06 eV (3.7%), where the percentages are of those energies' mean size.", "method": "Plane-wave PAW DFT. rev-vdW-DF2 made the structures and vibrations, from starts that learned potentials proposed, and r²SCAN+rVV10, optB88-vdW and RPBE are single points on those structures. optB88-vdW is close kin to rev-vdW-DF2, so their agreement shows little, and RPBE has no dispersion, so it binds large fragments too weakly. A star marks what is adsorbed. Each fragment is alone in its cell on a clean face, where a film that grows is crowded and rough. Energies are electronic, with no zero-point energy unless they say so. The slab is Mo84, with its lowest 42 atoms held, in a cell of 1.20 nm² by 25 Å, with a dipole correction. Its k-mesh is 2×2 shifted for structures and 3×3 shifted for energies, which are extrapolated from a Gaussian smearing of 0.2 eV. Each energy had a search for lower electronic states. rev-vdW-DF2's also tested for a magnet, and the other methods have spin only where it found one. Free molecules and solids were relaxed in rev-vdW-DF2 too, in cells and meshes of their own, and each method has one cutoff for them and the slab. Atoms count as bonded within 1.22 times the sum of their covalent radii plus 0.1 Å, and hollows of different stacking aren't told apart. Wavenumbers are with the slab held still, so by the reduced mass the stretch of a bond to one of its atoms is too low, by up to about half where that atom is much the lighter.", "search": "The learned potential PET-MAD relaxed 112 starts, which were made by docking it at random sites. It then tried 64 changes to the lowest. Another learned potential relaxed 144 more starts. DFT relaxed 4 of the proposed structures. Its state came from none of those searches' starts, but from a second search or a saddle's descent.", "known_errors": ["Against 9 binding energies of H, O and small molecules on Ru, Rh and Ir, derived from measurements, the mean absolute error was 0.33 eV (29% of the mean size) in rev-vdW-DF2, 0.49 (43%) in r²SCAN+rVV10, 0.33 (29%) in optB88-vdW and 0.29 (25%) in RPBE. In rev-vdW-DF2, all of them were too strong. RPBE's error is mostly that of NH₃ and two alkanes, which it binds too weakly or not at all. In rev-vdW-DF2, 7 differences between them of over 0.2 eV (0.61 on average) were 25% off, and 100% had the right sign. So rev-vdW-DF2 missed our pass mark (0.2 eV and 25%, with differences under 50% off and 85% right in sign). Trends between faces are barely tested. No measured case had a halogen, a precursor or a large ligand, or was on Mo or a compound.", "A random 75 early fragments were searched again, about three times as hard and from another seed. In rev-vdW-DF2 that found a state over 0.1 eV lower (3% of a mean formation energy) in 6 of them, by at most 0.8 eV. The larger ones among them had had about 50 to 65 starts on PET-MAD, where later ones have 112."], "first_starts_that_became_something_else_on_PET-MAD": {"B* + 2 Br*": 104}, "formation_energy_eV": {"reaction": "2 HBr(g) + BH3(g) → BBr2* + 2.5 H2(g)", "rev-vdW-DF2": -3.49, "r²SCAN+rVV10": -3.68, "optB88-vdW": -3.49, "RPBE": -2.56, "range": "1.12 eV, 34% of their mean size (0.19 eV without RPBE)", "signs": "agree"}, "in_rev-vdW-DF2": {"bonded": "Br to 1 Mo (×2); B to 2 Mo", "bonds_to_the_slab_Å": {"Br1–Mo(s)": [2.66], "B2–Mo(s)": [2.17, 2.48], "Br3–Mo(s)": [2.66]}, "own_bonds_Å": {"Br1–B2": 2.11, "B2–Br3": 2.11}, "bader_charge_e": -0.84, "bader_charges_e": {"Br1": -0.49, "B2": 0.13, "Br3": -0.49}, "work_function_eV": {"clean": 4.27, "with_it": 4.39}, "d_band_centre_of_the_bonded_atoms_when_clean_eV": -0.12, "largest_move_of_a_slab_atom_Å": 0.16, "wavenumbers_cm-1": "11i 48 61 112 125 149 215 341 548", "structure_Å": "Br1 0.00 0.00 2.52; B2 1.77 0.05 1.37; Br3 3.20 1.10 2.51; Mo(s) -0.82 0.82 0.12; Mo(s) 1.65 0.36 -0.78; Mo(s) 2.45 -1.95 0.07; Mo(s) 3.31 2.24 0.11"}, "doubts": ["Some of these results are doubtful; see the notes after them."], "notes_on_the_results": {"doubts": ["In DFT 3 of its 4 starts didn't stay whole, and the lowest of those became B* + 2 Br*, so this minimum may be a high and short-lived one, whose energy is no guide to how strongly the face binds it."]}, "run_times": ["a search for a fragment's poses with the learned potential PET-MAD (87 atoms): 531 s on 16 vCPUs (AMD EPYC).", "relaxations with a learned potential, and not DFT (87 atoms): 24 s on one shared H100.", "rev-vdW-DF2 relaxation of a slab, 5 runs (84 to 87 atoms): 71 to 1,259 s each on 16 vCPUs (AMD EPYC, Intel Xeon).", "rev-vdW-DF2 single point on a slab, with a search for lower electronic states, 3 runs (84 to 87 atoms): 55 to 929 s each on 16 vCPUs (AMD EPYC, Intel Xeon).", "r²SCAN+rVV10 single point on a slab, with a search for lower electronic states, 2 runs (84 to 87 atoms): 183 to 233 s each on 16 vCPUs (AMD EPYC).", "optB88-vdW single point on a slab, with a search for lower electronic states, 2 runs (84 to 87 atoms): 81 to 112 s each on 16 vCPUs (Intel Xeon).", "RPBE single point on a slab, with a search for lower electronic states, 2 runs (84 to 87 atoms): 98 to 168 s each on 16 vCPUs (AMD EPYC, Intel Xeon).", "rev-vdW-DF2 force constants of an adsorbate by finite differences in the DFT code (87 atoms): 638 s on 16 vCPUs (Intel Xeon)."]}